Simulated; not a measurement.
{"step": "H in the N vacancy → the vacancy + H on a nearby anion, in a cell of charge +2, on a path that also includes another move of the atoms", "site": "a vacancy of N", "place": "3.3 Å into the GaN from interface 2, the N face, (000-1), of GaN under Si₃N₄", "stack": "Si₃N₄ on the polar faces of GaN", "model": "The clean cell has 292 atoms and is 11.5 × 11.5 Å in the plane. It repeats 12 Å of GaN and 11 Å of amorphous Si₃N₄, with no vacuum. In the plane the GaN has r²SCAN's lattice constant (a = 3.184 Å). The film is one small network of about 3.0 g/cm³, which stands in for the glass. 10% of its atoms are H, which its band edges and permittivity leave out. Interface 1 has 13 Ga–N bonds to the film. Interface 2 has seven N–Si bonds to the film, with three threefold N atoms left unbonded to it. Both faces' bonding was chosen by counting electrons, to fill every bond and to offset the crystal's polarisation. In r²SCAN the highest filled level, which lies mostly on N in the film, is 0.4 eV over the channel's valence edge. The cell has one twofold N atom, five fourfold N atoms and one fivefold Si atom. The cell is one of 48 networks that were annealed by switching bonds under a model of springs, with 21 H atoms on chosen sorts of site. The learned potential PET-MAD relaxed the lowest, and r²SCAN chose among eight for a low energy, a clean gap, a small field in the channel and a usual density. The cell was aged until 47 anneals and pushes with PET-MAD proposed nothing that r²SCAN put 0.01 eV lower. r²SCAN then relaxed its atoms and its period. A real interface has many local structures, and this is only one.", "method": "Plane-wave PAW DFT in our DFT code, with waves that fade out about a cutoff of 510 eV and end at 561, the one k-point (¼, ¼, ¼) and 0.01 eV of Gaussian smearing. A model of springs sketched routes for this step, with its possible partners and the sides from which they meet. A learned potential followed those, and proposed 4 routes. The meta-GGA r²SCAN took a single point at each one's top, and relaxed the ends of the lowest 2, with all atoms free in a fixed lattice. It ran a climbing-image nudged elastic band of five inner images on 2 of them, and the one with about the lowest top is given, with a preference for the named bonds and for low ends. The screened hybrid HSE06 then relaxed that route's ends and band again. The values in the double range-separated hybrid HISS are single points on HSE06's structures. A charge's periodic images are removed by this study's own solution of Komsa and Pasquarello's model for layered dielectrics. A band edge is the bulk's in the same functional, lined up by the potential in its layer. Every functional's start, top and end were solved with a search for lower electronic states. This is one step at one site of one model, and another mechanism can be lower. The energies have no vibrations, tunnelling or temperature.", "known_errors": "Against 10 measured activation energies of H₂'s reaction with dangling bonds and of the H's loss, with zero-point terms, HSE06 was 0.35 eV off on average (16% of their size). That missed our marks, but beat predicting no change between like cases. The others' mean misses were: HISS 0.36 eV (17%), r²SCAN 0.39 eV (18%). At the Si and Ge of a channel, its barriers counted from H₂ in the gas were on average 0.33 eV too low (21%), and its energies to free an H atom 0.48 eV too high (18%). Some of the measured barriers count from H₂ dissolved in the oxide, which could move that first error by 0.1 eV (6%) either way. Those are all in Si, SiGe, SiC or SiO₂, and no other material's, passivant's or step's energy was checked. In 162 cases drawn at random, a wider search from another seed found a top over 0.1 eV lower in r²SCAN for 11, by up to 1.05 eV (65% of its barrier). In 124 cases, VASP's r²SCAN barrier on the same structures differed by 0.01 eV on average (0.9%).", "notes": ["In HSE06 and r²SCAN the top still has the end's bonds unstretched. They change between other images, where a top of their own wasn't climbed, and could be higher.", "In r²SCAN the path passes a well of at least 0.24 eV, so it is more than one step, and only one of its tops was climbed.", "The two paths differ in whether Ga54–H293 changes, so some of the functionals' spread may come from that."], "conventions": "The reaction energy is the end's less the start's. Each is this route's own local minimum, with the reactants or the products side by side, and their lowest form can lie well under it. Atoms keep their numbers in the clean stack, but for added ones and the site's own H, which follow those, and z runs across the layers. Each near atom is given in one periodic image, so a bond may cross the cell's edge. An IAO charge is an atom's charge in our DFT code's intrinsic atomic orbitals. This thin cell's gap is wider than the bulk's, so it can hold a carrier on atoms that it would leave in a thick layer.", "bonds_in_HSE06": {"broken": ["Ga55–H293"], "formed": ["N7–H293"]}, "reaction_energy_eV": {"HSE06": -0.64, "HISS": -0.5, "r²SCAN": -0.58}, "paths": {"HSE06": {"distance_along_it_angstrom": [0.0, 0.94, 1.98, 2.95, 3.95, 4.95, 5.97], "uncorrected_energy_eV": [0.0, 0.75, 0.56, 0.59, 1.59, 0.31, -0.66], "lengths_angstrom": {"N7–H293": [3.23, 2.32, 1.07, 1.03, 1.01, 1.02, 1.02], "Ga25–H293": [2.98, 2.46, 2.12, 2.1, 2.09, 2.22, 2.41], "Ga55–H293": [1.87, 2.44, 3.01, 3.33, 3.9, 4.74, 5.35]}}, "r²SCAN": {"distance_along_it_angstrom": [0.0, 1.0, 2.05, 2.86, 3.96, 5.03, 6.0], "uncorrected_energy_eV": [0.0, 0.79, 0.55, 0.57, 1.62, 0.23, -0.59], "lengths_angstrom": {"N7–H293": [3.26, 2.31, 1.06, 1.03, 1.01, 1.02, 1.03], "Ga25–H293": [2.97, 2.41, 2.11, 2.1, 2.1, 2.23, 2.42], "Ga54–H293": [1.95, 2.54, 3.09, 3.64, 4.55, 5.2, 5.32], "Ga55–H293": [1.85, 2.48, 3.05, 3.3, 3.92, 4.8, 5.34]}}}, "hydrogen's_vibrations_in_r²SCAN": {"moving_atoms_with_all_others_held": ["H293"], "harmonic_modes_per_cm": {"start": [681, 822, 954], "top": ["698i", 1228, 3376], "end": [891, 987, 3257]}, "zero_point_energy_to_add_eV": {"barrier": {"H": 0.133, "D": 0.094}, "reverse_barrier": {"H": -0.033, "D": -0.023}, "reaction_energy": {"H": 0.166, "D": 0.117}}}, "electrons_in_HSE06": {"gap of GaN, eV": 3.21, "start": {"iao_charges": {"H293": -0.16, "Ga55": 0.79, "Ga54": 0.8, "Ga52": 0.88, "Ga25": 0.88, "N7": -0.89}, "localised orbitals over the valence edge of GaN": [{"eV": 3.23, "spin": "both", "filling": 0.0, "largest_shares": {"H293": 0.13, "Ga52": 0.09, "Ga55": 0.09, "Ga54": 0.05}}]}, "top": {"iao_charges": {"H293": 0.24, "Ga55": 0.62, "Ga54": 0.64, "Ga52": 0.68, "Ga25": 0.89, "N7": -0.85}, "localised orbitals over the valence edge of GaN": [{"eV": -0.32, "spin": "both", "filling": 1.0, "largest_shares": {"Ga55": 0.1, "Ga54": 0.08, "Ga52": 0.08, "N70": 0.03}}, {"eV": 3.04, "spin": "both", "filling": 0.0, "largest_shares": {"Ga52": 0.15, "Ga25": 0.15, "Ga54": 0.07, "Ga55": 0.05}}]}, "end": {"iao_charges": {"H293": 0.32, "Ga55": 0.67, "Ga54": 0.67, "Ga52": 0.73, "Ga25": 0.76, "N7": -0.81}, "localised orbitals over the valence edge of GaN": [{"eV": 2.54, "spin": "both", "filling": 0.0, "largest_shares": {"Ga25": 0.3, "Ga52": 0.1, "N9": 0.07, "Ga55": 0.06}}]}}, "ends_in_HSE06": {"start": [{"atom": "H293", "bonds_angstrom": {"Ga55": 1.867}}, {"atom": "Ga55", "bonds_angstrom": {"H293": 1.867, "N70": 1.898, "N41": 1.91, "N43": 1.916}, "bond_angles_degrees": [100.2, 107.1, 110.7, 111.3, 112.6, 114.4]}, {"atom": "Ga54", "bonds_angstrom": {"N31": 1.889, "N69": 1.9, "N45": 1.908}, "bond_angles_degrees": [110.6, 116.1, 116.1]}, {"atom": "Ga52", "bonds_angstrom": {"N34": 1.885, "N35": 1.886, "N67": 1.895}, "bond_angles_degrees": [113.2, 114.7, 117.5]}, {"atom": "Ga25", "bonds_angstrom": {"N7": 1.803, "N9": 1.963, "N10": 1.965}, "bond_angles_degrees": [118.6, 118.9, 122.5]}, {"atom": "N7", "bonds_angstrom": {"Ga25": 1.803, "Ga19": 1.875, "Ga20": 1.88}, "bond_angles_degrees": [110.6, 123.5, 124.8]}], "end": [{"atom": "H293", "bonds_angstrom": {"N7": 1.024}}, {"atom": "Ga55", "bonds_angstrom": {"N70": 1.925, "N41": 1.932, "N43": 1.939}, "bond_angles_degrees": [109.3, 109.3, 110.7]}, {"atom": "Ga54", "bonds_angstrom": {"N31": 1.913, "N45": 1.932, "N69": 1.934}, "bond_angles_degrees": [108.9, 111.7, 111.9]}, {"atom": "Ga52", "bonds_angstrom": {"N67": 1.905, "N34": 1.917, "N35": 1.919}, "bond_angles_degrees": [110.8, 111.0, 112.7]}, {"atom": "Ga25", "bonds_angstrom": {"N7": 1.958, "N10": 1.966, "N9": 1.978}, "bond_angles_degrees": [113.2, 113.7, 116.8]}, {"atom": "N7", "bonds_angstrom": {"H293": 1.024, "Ga25": 1.958, "Ga19": 1.961, "Ga20": 1.966}, "bond_angles_degrees": [103.7, 105.2, 106.9, 107.6, 115.8, 116.6]}]}, "near_atoms_in_HSE06_angstrom": {"start": {"H293": [1.9, -0.3, 2.58], "N7": [0.06, -0.89, -0.01], "Ga20": [-1.32, 0.33, 0.36], "Ga25": [1.75, -0.39, -0.4], "N8": [-0.87, 2.1, -0.31], "Ga19": [-0.47, -2.64, 0.4], "N10": [2.19, 1.53, -0.44], "N35": [-1.38, 0.39, 2.32], "Ga52": [-0.26, -0.96, 3.02], "N248": [0.67, 1.64, -2.83], "N259": [-2.17, 0.97, -2.58], "N34": [-0.49, -2.71, 2.35], "N41": [0.87, 2.63, 2.3], "Si219": [2.28, 1.79, -2.23], "H184": [0.92, -1.7, -3.26], "N9": [3.19, -1.69, -0.73], "Ga55": [2.23, 1.48, 3.0], "N249": [-2.61, -1.72, -2.52], "N183": [1.67, -2.32, -2.95], "N244": [3.4, 0.38, -2.5], "Ga30": [2.66, -3.39, 0.22], "Si221": [3.14, -1.4, -2.63], "Ga54": [3.18, -1.74, 3.02], "N45": [2.63, -3.38, 2.22], "N43": [3.94, 1.93, 2.26], "N67": [-0.02, -0.9, 4.89], "N31": [4.79, -1.13, 2.25], "N70": [2.2, 1.39, 4.9], "Ga85": [1.75, -0.39, 5.55], "N69": [3.08, -1.67, 4.92]}, "top, those over 0.1 Å from the start": {"H293": [0.0, 0.0, 0.0], "N7": [0.27, -0.95, -0.22], "Ga20": [-1.68, 0.55, 0.51], "Ga25": [2.01, -0.4, -0.42], "Ga52": [0.04, -0.87, 2.98], "N9": [3.3, -1.76, -0.77], "Ga55": [2.18, 1.3, 2.97], "Ga54": [3.05, -1.61, 2.97]}, "end, those over 0.1 Å from the start": {"H293": [-0.09, -0.97, -1.27], "N7": [0.0, -0.91, -0.25], "Ga25": [1.85, -0.36, 0.02], "Ga52": [-0.08, -0.91, 2.99], "H184": [0.95, -1.72, -3.36], "Ga55": [2.22, 1.4, 2.93], "Ga54": [3.1, -1.66, 2.94]}}, "other_routes_in_r²SCAN": ["Its top lies 0.09 eV under the given one's."], "run_times": ["r²SCAN relaxation in our DFT code (292 atoms): 60 s on 16 vCPUs (AMD EPYC).", "r²SCAN single point with a search for lower states in our DFT code, 4 runs (292 atoms): 124 to 414 s each on 16 vCPUs (AMD EPYC, Intel Xeon).", "sketches of the reaction's routes from a model of springs, 2 runs: 6 to 7 s each on 2 vCPUs (AMD EPYC).", "searches for saddles and their ends with a learned potential, and not DFT, 2 runs (292 atoms): 66 to 99 s each on one shared H100.", "r²SCAN single point in our DFT code, 14 runs (292 atoms): 60 to 198 s each on 16 vCPUs (AMD EPYC, AMD EPYC 9755, Intel Xeon).", "r²SCAN relaxation of a reaction's end in our DFT code, 23 runs (292 atoms): 77 to 733 s each on 16 vCPUs (AMD EPYC, AMD EPYC 9755, Intel Xeon).", "r²SCAN elastic band in our DFT code, 4 runs (292 atoms): 977 to 2,205 s each on 16 vCPUs (AMD EPYC, Intel Xeon).", "HSE06 relaxation in our DFT code (292 atoms): 520 s on 16 vCPUs (AMD EPYC).", "HSE06 single point with a search for lower states in our DFT code (292 atoms): 599 s on 32 vCPUs (AMD EPYC).", "HSE06 relaxation of a reaction's end in our DFT code (292 atoms): 21 s on one H100.", "HSE06 relaxation of a reaction's end in our DFT code (292 atoms): 387 s on 16 vCPUs (AMD EPYC).", "HSE06 elastic band in our DFT code (292 atoms): 103 s on one H100.", "HSE06 single point with a search for lower states in our DFT code, 3 runs (292 atoms): 38 to 54 s each on one H100.", "HISS single point with a search for lower states in our DFT code, 3 runs (292 atoms): 54 to 57 s each on one H100.", "HISS single point with a search for lower states in our DFT code (292 atoms): 620 s on 32 vCPUs (AMD EPYC).", "r²SCAN displacements of hydrogen in our DFT code, 3 runs (292 atoms): 248 to 346 s each on 16 vCPUs (AMD EPYC, Intel Xeon).", "search of the reaction's routes with the learned potential PET-MAD (292 atoms): 1,255 s on 16 vCPUs (Intel Xeon).", "r²SCAN relaxation of a reaction's end in our DFT code (292 atoms): 17 s on one H100."]}